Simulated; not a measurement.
{"formula": "Ca(OH)Cl", "space_group": "P6_3mc", "property": "point defect", "of": {"defect": "Se on Cl's site"}, "method": {"name": "r²SCAN supercell at one k-point, searched from several starting structures in PBEsol, corrected for its size, and set against HSE06's band edges", "program": "VASP 6.6.1, with our DFT code for the band edges and the permittivity, and pydefect 0.10.1 for the correction", "known_error": "Twenty-four acceptors' levels were 0.26 eV from measured ones on average, and mostly too deep; formation energies were 0.5 eV off for Schottky and Frenkel pairs, nearly all in halides, and a like calculation of neutral oxygen vacancies was 0.8 eV off."}, "notes": ["Charges from +3 to −1 were calculated, in a supercell of 56 atoms whose images lie 10.2 Å apart. There, at one mean-value k-point, away from Γ, VASP relaxed 18 defect structures with PBEsol, and then, with r²SCAN, the best at each charge that the defect held. A relaxation stops, often at its first step in the second functional, once it is predicted to gain under 4 meV more in the first or 8 meV in the second, and that gain is counted. One that runs out of steps may have up to 50 meV left. The size correction (after Kumagai and Oba) uses a static permittivity of 6.2 to 7.0 by axis.", "Each charge's spin was chosen at a k-point that splits degenerate levels, and in PBEsol unless another came close there, so a higher one may be the true one. Only the nearest neighbours are listed, so longer bonds may be left out.", "The remaining notes are on the crystal's structure and ground state.", "The gap in r²SCAN is typically 20 to 30% too narrow, by our tests."], "caution": "Some of these results are doubtful; see the notes after them.", "values": {"stable_charges": null, "transition_levels": null, "formation_energy_with_fermi_level_at_valence_band_top_eV": null, "formation_energy_with_fermi_level_in_mid_gap_eV": null}, "structure": {"cell": {"a": 3.866, "c": 9.81}, "sites": [["Ca", "2b", "1/3", "2/3", 0], ["O", "2a", 0, 0, 0.0667], ["H", "2a", 0, 0, 0.1652], ["Cl", "2b", "1/3", "2/3", 0.3164]], "relaxed_in": "r²SCAN", "starting_structure": "a calculated one from the Materials Project"}, "ground_state": {"method": "r²SCAN", "program": "our DFT code", "energy_above_hull_meV_per_atom": 0, "magnetic_order": "none"}, "notes_on_the_results": {"notes": ["The band edges are HSE06's, by our DFT code, 6.9 eV apart. Aligned by the mean electrostatic potential, HSE06's valence-band top lies 0.62 eV below r²SCAN's, and its conduction-band bottom 0.17 eV above r²SCAN's, whose gap is 6.11 eV with the supercell's settings. Unless it is said below, a deep level stays put while those edges move, so its depth changes by that edge's shift.", "The defect's levels aren't settled, since at a charge of +3 the whole cell rearranged. Started from the same rearrangement, the perfect supercell gains nothing that matters in PBEsol, so the rearrangement is the defect's own, and reaches too far for this cell.", "The study goes on without counting those runs of the defect, so none of the numbers below is settled. As the Fermi level rises through the gap, the defect's charge goes from +2 to +1, then 0, then −1. (+2/+1) lies 1.58 eV above the valence-band top and 5.32 eV below the conduction-band bottom. (+1/0) lies 1.58 eV above the valence-band top and 5.32 eV below the conduction-band bottom. (0/−1) lies 2.85 eV above the valence-band top and 4.04 eV below the conduction-band bottom. A missing state could only deepen the acceptor level.", "At a charge of −1, it has 3 H at 2.45 Å and 4 Ca at 2.87 to 2.96 Å, where Cl had 3 H at 2.68 Å and 4 Ca at 2.87 to 3.10 Å. At a charge of 0, with one unpaired electron and 81% of the atoms' spin on one Se, it has 3 H at 2.58 to 2.64 Å and 4 Ca at 2.97 to 3.09 Å, where Cl had 3 H at 2.68 Å and 4 Ca at 2.87 to 3.10 Å. At a charge of +1, with two unpaired electrons and 75% of the atoms' spin on one Se, it has 3 H at 2.69 Å, 4 Ca at 3.03 to 3.24 Å and 3 O at 3.18 Å, where Cl had 3 H at 2.68 Å, 4 Ca at 2.87 to 3.10 Å and 3 O at 3.31 Å. At a charge of +2, with one unpaired electron and 71% of the atoms' spin on one Se, it has 1 O at 1.82 Å, 1 H at 2.27 Å and 1 Ca at 2.89 Å, where Cl had 3 H at 2.68 Å and 4 Ca at 2.87 to 3.10 Å (of which 3 Ca are now 3.61 to 4.61 Å away and 2 H are now 3.04 to 3.10 Å away), and lies 1.6 Å off the site, and one H atom has moved 1.1 Å away from the defect's site.", "Formation energy, not settled: 0.77 eV with the Fermi level in mid-gap (−1.79 eV at the valence-band top and −2.68 eV at the conduction-band bottom), under the conditions of growth that favour the defect most, with chemical potentials, counted from the elements at 0 K, of 0.00 eV for Se and −2.03 eV for Cl, in equilibrium with elemental Se, solid Ca(OH)₂ from the Materials Project and solid CaSe from the Materials Project. Where the energy is below zero, the defect would form until it had moved the Fermi level.", "At a charge of 0 the defect can capture an electron from the conduction-band bottom, which frees 4.04 eV. Its luminescence isn't settled, since its levels aren't, so these numbers are only for information. The atoms then move, by 3.0 amu^½ Å in mass-weighted distance, and give 1.01 eV to phonons, so the emission peaks at 3.03 eV. Of that relaxation, 0.47 eV is the correction for the cell's size, mostly for the ions' polarisation beyond it. The motion and its forces are only those within the cell. By the forces that set off that motion, the phonons' mean energy is 64 meV, and so the Huang–Rhys factor is 16. That makes the band 0.60 eV wide at half its height in the cold, and 0.65 eV at 300 K. The two states' parabolas cross 2.3 eV up, which is the classical barrier to capture without light. Any error in HSE06's gap passes into these energies.", "At a charge of +3 at least one starting structure didn't settle, or rearranged the whole cell, and is left out.", "These further numbers aren't settled. Another state at a charge of +3 isn't counted, since the whole cell rearranged. If it is counted, then by r²SCAN's own states, at +3, +2, +1, 0 and −1, (+3/0) lies 1.67 eV above the valence-band top."]}, "run_times": {"this_property": ["Our DFT code, r²SCAN single point (8 atoms, 108 k-points): 7 s on 4 vCPUs (Intel Xeon).", "Our DFT code, HSE06 single point with band energies (8 atoms, 50 k-points, bands at 1 k-point): 7 s on 16 vCPUs (AMD EPYC).", "Our DFT code, r²SCAN single point with band energies (8 atoms, 192 k-points, bands at 4 k-points): 8 s on 4 vCPUs (Intel Xeon).", "Our DFT code, r²SCAN DFPT Γ-point phonons, permittivity and Born charges with their ground state (8 atoms, 108 k-points, further k-points of its own for the field's response): 23 s on 4 vCPUs (AMD EPYC).", "pydefect, finite-size charge corrections, 22 runs: 1 to 3 s each on 4 vCPUs, summing to 39 s.", "Its runs, timed or not, include those on the perfect crystal, and any on an element, but not those behind its hull of competing phases."]}}